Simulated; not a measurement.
{"series": "A free film of monoclinic (P2₁/c) ZrO2 with (-111) faces, in a 2×1 cell, at its crystal's own lattice, bare", "what_changes": "the thickness", "about": "These values are gathered from the members' own records, and the series may have further members that aren't given here. A pair of members is compared in the methods that have both. The methods disagree on it if two put it in opposite orders, each by more than any stated margin, and it's otherwise too close to tell if one is within that margin. Signs are counted likewise. A percentage is null where the mean size is within the margin. Agreement between methods doesn't show that they're right.", "quantities": [{"quantity": "the mean surface energy of its two faces, in J/m²", "methods_and_checks": ["Single points, in VASP unless another code is named, on r²SCAN+rVV10 structures that the learned potential PET-MAD searched, at 0 K with static nuclei. One-shot HSE06 is HSE06's energy and levels on r²SCAN+rVV10's orbitals, without self-consistency. r²SCAN+rVV10's bare surface energies, as means over Wulff shapes, against 17 measured on oxides, nearly all by calorimetry on powders: 28% off on average (our mark is 25%), and 7 are too large in size; the changes between them are 79% off (mark 50%), and 37 of 49 go the right way. This missed our marks. The measurements disagree too: monoclinic ZrO2 has 3.45 J/m² by its heat of solution (Radha et al., 2009), and 1.93 by that of adsorbing water (Drazin and Castro, 2015). r²SCAN+rVV10's shifts of the outer atoms, against 18 from diffraction on TiO2, Al2O3, MgO and ZnO: 64% off on average (our mark is 40%), and 12 are too large in size; 16 of 18 have the right sign. This missed our marks. A search with twice the effort, from another seed, found a lower form, by over 0.02 J/m², in 0 of 40 bare films that keep their phase. The largest gain was 0.00 J/m², or 0% of their mean surface energy. The records give the forms so found, but a film with no such start may have missed as much."], "members": [{"member": "5 layers", "r²SCAN+rVV10": 1.363, "r²SCAN": 1.14, "PBEsol": 1.083, "LDA": 1.295, "one-shot HSE06": 1.043}, {"member": "6 layers", "r²SCAN+rVV10": 1.363, "r²SCAN": 1.139, "PBEsol": 1.082, "LDA": 1.294, "one-shot HSE06": 1.042}], "agreement": {"margin": 0.02, "all methods": {"on_each_member's_sign": {"agree": 2, "disagree": 0}, "on_each_pair's_order": {"agree": 0, "disagree": 0, "too_close_to_tell": 1}}, "r²SCAN against r²SCAN+rVV10": {"on_each_member's_sign": {"agree": 2, "disagree": 0}, "on_each_pair's_order": {"agree": 0, "disagree": 0, "too_close_to_tell": 1}, "mean_difference": -0.224, "mean_absolute_difference_as_percent_of_the_mean_size": 16.4, "mean_absolute_difference_in_changes_between_members_as_percent_of_their_mean_size": null}, "PBEsol against r²SCAN+rVV10": {"on_each_member's_sign": {"agree": 2, "disagree": 0}, "on_each_pair's_order": {"agree": 0, "disagree": 0, "too_close_to_tell": 1}, "mean_difference": -0.28, "mean_absolute_difference_as_percent_of_the_mean_size": 20.6, "mean_absolute_difference_in_changes_between_members_as_percent_of_their_mean_size": null}, "LDA against r²SCAN+rVV10": {"on_each_member's_sign": {"agree": 2, "disagree": 0}, "on_each_pair's_order": {"agree": 0, "disagree": 0, "too_close_to_tell": 1}, "mean_difference": -0.0685, "mean_absolute_difference_as_percent_of_the_mean_size": 5.0, "mean_absolute_difference_in_changes_between_members_as_percent_of_their_mean_size": null}, "one-shot HSE06 against r²SCAN+rVV10": {"on_each_member's_sign": {"agree": 2, "disagree": 0}, "on_each_pair's_order": {"agree": 0, "disagree": 0, "too_close_to_tell": 1}, "mean_difference": -0.321, "mean_absolute_difference_as_percent_of_the_mean_size": 23.5, "mean_absolute_difference_in_changes_between_members_as_percent_of_their_mean_size": null}}}, {"quantity": "the film's energy over the compound's usual crystal, in meV per cation", "methods_and_checks": ["Single points, in VASP unless another code is named, on r²SCAN+rVV10 structures that the learned potential PET-MAD searched, at 0 K with static nuclei. One-shot HSE06 is HSE06's energy and levels on r²SCAN+rVV10's orbitals, without self-consistency. r²SCAN+rVV10's bare surface energies, as means over Wulff shapes, against 17 measured on oxides, nearly all by calorimetry on powders: 28% off on average (our mark is 25%), and 7 are too large in size; the changes between them are 79% off (mark 50%), and 37 of 49 go the right way. This missed our marks. The measurements disagree too: monoclinic ZrO2 has 3.45 J/m² by its heat of solution (Radha et al., 2009), and 1.93 by that of adsorbing water (Drazin and Castro, 2015). r²SCAN+rVV10's shifts of the outer atoms, against 18 from diffraction on TiO2, Al2O3, MgO and ZnO: 64% off on average (our mark is 40%), and 12 are too large in size; 16 of 18 have the right sign. This missed our marks. A search with twice the effort, from another seed, found a lower form, by over 0.02 J/m², in 0 of 40 bare films that keep their phase. The largest gain was 0.00 J/m², or 0% of their mean surface energy. The records give the forms so found, but a film with no such start may have missed as much."], "members": [{"member": "5 layers", "r²SCAN+rVV10": 377.6, "r²SCAN": 315.9, "PBEsol": 300.0, "LDA": 358.9, "one-shot HSE06": 288.9}, {"member": "6 layers", "r²SCAN+rVV10": 314.6, "r²SCAN": 263.0, "PBEsol": 249.7, "LDA": 298.6, "one-shot HSE06": 240.5}], "agreement": {"margin": 3.0, "all methods": {"on_each_member's_sign": {"agree": 2, "disagree": 0}, "on_each_pair's_order": {"agree": 1, "disagree": 0}}, "r²SCAN against r²SCAN+rVV10": {"on_each_member's_sign": {"agree": 2, "disagree": 0}, "on_each_pair's_order": {"agree": 1, "disagree": 0}, "mean_difference": -56.7, "mean_absolute_difference_as_percent_of_the_mean_size": 16.4, "mean_absolute_difference_in_changes_between_members_as_percent_of_their_mean_size": 16.0}, "PBEsol against r²SCAN+rVV10": {"on_each_member's_sign": {"agree": 2, "disagree": 0}, "on_each_pair's_order": {"agree": 1, "disagree": 0}, "mean_difference": -71.3, "mean_absolute_difference_as_percent_of_the_mean_size": 20.6, "mean_absolute_difference_in_changes_between_members_as_percent_of_their_mean_size": 20.2}, "LDA against r²SCAN+rVV10": {"on_each_member's_sign": {"agree": 2, "disagree": 0}, "on_each_pair's_order": {"agree": 1, "disagree": 0}, "mean_difference": -17.4, "mean_absolute_difference_as_percent_of_the_mean_size": 5.0, "mean_absolute_difference_in_changes_between_members_as_percent_of_their_mean_size": 4.3}, "one-shot HSE06 against r²SCAN+rVV10": {"on_each_member's_sign": {"agree": 2, "disagree": 0}, "on_each_pair's_order": {"agree": 1, "disagree": 0}, "mean_difference": -81.4, "mean_absolute_difference_as_percent_of_the_mean_size": 23.5, "mean_absolute_difference_in_changes_between_members_as_percent_of_their_mean_size": 23.2}}}, {"quantity": "the film's gap, in eV", "methods_and_checks": ["Single points, in VASP unless another code is named, on r²SCAN+rVV10 structures that the learned potential PET-MAD searched, at 0 K with static nuclei. One-shot HSE06 is HSE06's energy and levels on r²SCAN+rVV10's orbitals, without self-consistency. The crystals' ionisation energies in HSE06, one-shot or self-consistent, against 9 from photoemission on oxides and GaN: 7% off on average (our mark is 10%), and 3 are too large in size; the changes between them are 71% off (mark 50%), and 24 of 27 go the right way. This missed our marks. A search with twice the effort, from another seed, found a lower form, by over 0.02 J/m², in 0 of 40 bare films that keep their phase. The largest gain was 0.00 J/m², or 0% of their mean surface energy. The records give the forms so found, but a film with no such start may have missed as much. One-shot gaps are wider than self-consistent ones by 10% in TiO2, 32% in CeO2, and within 5% of them in our other compounds that had both."], "members": [{"member": "5 layers", "r²SCAN+rVV10": 3.92, "one-shot HSE06": 5.11}, {"member": "6 layers", "r²SCAN+rVV10": 3.89, "one-shot HSE06": 5.08}], "agreement": {"margin": 0.05, "one-shot HSE06 against r²SCAN+rVV10": {"on_each_member's_sign": {"agree": 2, "disagree": 0}, "on_each_pair's_order": {"agree": 0, "disagree": 0, "too_close_to_tell": 1}, "mean_difference": 1.19, "mean_absolute_difference_as_percent_of_the_mean_size": 30.5, "mean_absolute_difference_in_changes_between_members_as_percent_of_their_mean_size": null}}}, {"quantity": "the crystal's ionisation energy through the film's faces, as their mean, in eV", "methods_and_checks": ["Single points, in VASP unless another code is named, on r²SCAN+rVV10 structures that the learned potential PET-MAD searched, at 0 K with static nuclei. One-shot HSE06 is HSE06's energy and levels on r²SCAN+rVV10's orbitals, without self-consistency. The crystals' ionisation energies in HSE06, one-shot or self-consistent, against 9 from photoemission on oxides and GaN: 7% off on average (our mark is 10%), and 3 are too large in size; the changes between them are 71% off (mark 50%), and 24 of 27 go the right way. This missed our marks. A search with twice the effort, from another seed, found a lower form, by over 0.02 J/m², in 0 of 40 bare films that keep their phase. The largest gain was 0.00 J/m², or 0% of their mean surface energy. The records give the forms so found, but a film with no such start may have missed as much. One-shot gaps are wider than self-consistent ones by 10% in TiO2, 32% in CeO2, and within 5% of them in our other compounds that had both."], "members": [{"member": "5 layers", "r²SCAN+rVV10": 7.16, "one-shot HSE06": 7.89}, {"member": "6 layers", "r²SCAN+rVV10": 7.17, "one-shot HSE06": 7.89}], "agreement": {"margin": 0.05, "one-shot HSE06 against r²SCAN+rVV10": {"on_each_member's_sign": {"agree": 2, "disagree": 0}, "on_each_pair's_order": {"agree": 0, "disagree": 0, "too_close_to_tell": 1}, "mean_difference": 0.725, "mean_absolute_difference_as_percent_of_the_mean_size": 10.1, "mean_absolute_difference_in_changes_between_members_as_percent_of_their_mean_size": null}}}, {"quantity": "the mean surface stress, in N/m", "methods_and_checks": ["Single points, in VASP unless another code is named, on r²SCAN+rVV10 structures that the learned potential PET-MAD searched, at 0 K with static nuclei. One-shot HSE06 is HSE06's energy and levels on r²SCAN+rVV10's orbitals, without self-consistency. It hasn't been checked against measurements. A search with twice the effort, from another seed, found a lower form, by over 0.02 J/m², in 0 of 40 bare films that keep their phase. The largest gain was 0.00 J/m², or 0% of their mean surface energy. The records give the forms so found, but a film with no such start may have missed as much."], "members": [{"member": "5 layers", "r²SCAN+rVV10": 2.91}, {"member": "6 layers", "r²SCAN+rVV10": 2.9}]}]}